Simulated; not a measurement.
{"formula": "BiVO3", "space_group": "P2_1/c", "property": "Bader charges", "method": {"name": "r²SCAN+U (U = 1 eV on V), with Bader's analysis of the density", "program": "our DFT code", "known_error": "In our tests on over 100 crystals, our DFT code's and VASP's mean charges of an element differed by 0.01 e in the median, and by about 0.3 e at most, in perchlorates, where our DFT code's match a calculation with all the electrons."}, "notes": ["A Bader charge is not an oxidation state: in a salt it's usually smaller, and in an alloy it also counts how the atoms share the space.", "Our own script averages the atoms' charges, and gives any maximum of the density on a bond between two like atoms of a non-metal or metalloid to those atoms.", "The values leave out spin–orbit coupling.", "The remaining notes are on the crystal's structure and ground state.", "In our tests on oxides, the gap in r²SCAN with a U missed measured ones by 0.5 eV on average, and was about as often too wide as too narrow.", "r²SCAN+U can choose the wrong magnetic order, or give one to a crystal that really has none.", "With a U, an order of the d orbitals can distort a crystal far more than it really does."], "caution": "The crystal's structure or ground state is in some doubt; see the notes after the results.", "structure": {"cell": {"a": 5.436, "b": 5.613, "c": 9.547, "beta": 124.39}, "sites": [["Bi", "4e", 0.2383, 0.0453, 0.7451], ["V", "2a", 0, 0, 0], ["V", "2d", 0.5, 0, 0.5], ["O", "4e", 0.1417, 0.2005, 0.4566], ["O", "4e", 0.2569, 0.7025, 0.4539], ["O", "4e", 0.3513, 0.0267, 0.2553]], "relaxed_in": "r²SCAN+U (U = 1 eV on V)", "starting_structure": "a calculated one from the Materials Project"}, "values": {"mean_charges_e": {"Bi": 1.95, "V": 1.94, "O": -1.3}, "mean_basin_volumes_Å3": {"Bi": 16.5, "V": 7.8, "O": 11.9}}, "ground_state": {"method": "r²SCAN+U", "program": "our DFT code", "energy_above_hull_meV_per_atom": 57, "magnetic_order": "antiferromagnetic"}, "notes_on_the_results": {"notes": ["The remaining notes are on the crystal's structure and ground state.", "The crystal's relaxation began in space group Pnma with 20 atoms in the primitive cell, and didn't keep that symmetry.", "Another structure of this formula, one built by analogy with a form of BiCrO₃, in space group C2/c, lies 9 meV per atom below the crystal."]}, "run_times": {"this_property": ["Our DFT code, r²SCAN+U single point with Bader charges (20 atoms, 160 k-points, spin-polarised): 1.8 min on 16 vCPUs (AMD EPYC)."]}}